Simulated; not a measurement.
{"formula": "K4(H2P2O7)2·H2O", "space_group": "C2/c", "property": "relaxed structure and formation energy", "method": {"name": "r²SCAN", "program": "dft", "known_error": "On oxides and halides in our tests, it missed measured formation enthalpies by 0.07 eV per atom and volumes by 1% on average. Its competing phases and elements may have used any of our builds. Put on one zero, their energies agreed within 0.13 meV per atom in nine of ten, but about one magnetic run in fifty ended in another state."}, "notes": ["A learned potential took the relaxation's first steps, and DFT finished it. No distortion of lower symmetry was looked for, except any that an order of spins or orbitals brings, so the crystal may be unstable against one.", "The hull is built from a list of measured and predicted phases of these elements, in the same method. Most of those were relaxed by a learned potential and then loosely by DFT, which in a few left the potential's cell as it was.", "The formation energy leaves out zero-point energy, which matters with so much hydrogen.", "A label such as K1 counts that element's sites, in the structure's order.", "The formation energy is relative to bcc K, H₂ molecules, black P (measured enthalpies usually start from red P or else from white P, which lies higher) and O₂ molecules.", "Our list of phases has no other structure of this formula, so none was compared.", "The gap in r²SCAN is typically 20 to 30% too narrow, by our tests."], "values": {"formation_energy_eV_per_atom": -2.033, "energy_above_hull_meV_per_atom": 14, "cohesive_energy_eV_per_atom": 4.57, "band_gap_eV": 6.01, "gap_is_direct": false, "least_direct_gap_eV": 6.09, "density_g_per_cm3": 2.29, "volume_Å3_per_atom": 13.15, "magnetic_order": "none", "dimensions_of_bonding": 3, "is_polar": false, "nearest_neighbours_Å": {"H–O": 0.97, "P–O": 1.49, "K–O": 2.69}, "neighbours": {"K1": "9 O at 2.70 to 3.58 Å [1 more O at 3.88 Å]", "K2": "7 O at 2.69 to 3.04 Å [2 more O at 3.52 to 3.60 Å]", "H1": "1 O at 0.97 Å, facing 1 O at 1.83 Å (O–H···O 178°)", "H2 and H3": "1 O at 1.02 Å, facing 1 O at 1.53 to 1.57 Å (O–H···O 176°)", "P1 and P2": "4 O at 1.49 to 1.63 Å", "O1": "2 H at 0.97 Å (104° apart) and 2 K at 2.74 Å (K–O–K 91°)", "O2": "1 H at 1.02 Å, 1 P at 1.58 Å and 2 K at 3.05 and 3.35 Å", "O3": "1 P at 1.50 Å and 2 K at 2.77 and 2.92 Å", "O4 and O7": "1 P at 1.49 Å and 3 K at 2.70 to 2.86 Å", "O5": "1 H at 1.02 Å, 1 P at 1.58 Å and 2 K at 3.04 and 3.54 Å", "O6": "1 P at 1.51 Å and 1 K at 2.69 Å", "O8": "2 P at 1.63 Å (129° apart) and 1 K at 2.84 Å"}, "shortest_distances_of_other_pairs_Å": {"K–P": 3.46, "K–K": 3.9}, "lowest_mixture_of_other_formulas": [{"formula": "KH2PO4", "space_group": "Fdd2", "share_of_atoms": 0.828, "formation_energy_eV_per_atom": -1.964, "structure_is_from": "the Materials Project"}, {"formula": "KPO3", "space_group": "P2_1/c", "share_of_atoms": 0.172, "formation_energy_eV_per_atom": -2.45, "structure_is_from": "the Materials Project"}], "energy_above_that_mixture_meV_per_atom": 14}, "measured": ["Measured on K2H2P2O7(H2O)0.5 (alloy, C2/c): density 2.27 g/cm³."], "structure": {"cell": {"a": 18.031, "b": 6.925, "c": 14.262, "beta": 121.07}, "sites": [["K", "8f", 0.0164, 0.2233, 0.3961], ["K", "8f", 0.2232, 0.4079, 0.3711], ["H", "8f", 0.0494, 0.4122, 0.7868], ["H", "8f", 0.0911, 0.2983, 0.65], ["H", "8f", 0.1461, 0.2398, 0.9665], ["P", "8f", 0.1409, 0.0937, 0.7846], ["P", "8f", 0.1697, 0.4456, 0.0939], ["O", "4e", 0, 0.5009, 0.25], ["O", "8f", 0.0828, 0.1565, 0.6608], ["O", "8f", 0.1112, 0.4856, 0.1377], ["O", "8f", 0.1142, 0.1009, 0.3003], ["O", "8f", 0.148, 0.2394, 0.0389], ["O", "8f", 0.1444, 0.2548, 0.8581], ["O", "8f", 0.1751, 0.4044, 0.5224], ["O", "8f", 0.2354, 0.0826, 0.7962]], "relaxed_in": "r²SCAN", "before_relaxation": {"source": "a calculated one from the Materials Project", "space_group": "C2/c", "cell": {"a": 18.226, "b": 7.02, "c": 14.407, "beta": 120.82}, "sites": [["K", "8f", 0.0155, 0.2207, 0.3962], ["K", "8f", 0.2257, 0.4107, 0.3739], ["H", "8f", 0.0492, 0.4133, 0.7868], ["H", "8f", 0.0934, 0.299, 0.6516], ["H", "8f", 0.1443, 0.2426, 0.9642], ["P", "8f", 0.1425, 0.0926, 0.7862], ["P", "8f", 0.1679, 0.449, 0.0923], ["O", "4e", 0, 0.4995, 0.25], ["O", "8f", 0.0854, 0.1563, 0.6632], ["O", "8f", 0.1101, 0.49, 0.137], ["O", "8f", 0.1157, 0.1013, 0.3014], ["O", "8f", 0.1445, 0.245, 0.0363], ["O", "8f", 0.1449, 0.2522, 0.8593], ["O", "8f", 0.1736, 0.4012, 0.5215], ["O", "8f", 0.2374, 0.0823, 0.7982]]}}, "notes_on_the_results": {"notes": ["Through its 4 O, each P shares a corner with 1 P (P–O–P 129°). That count leaves out K.", "The relaxed crystal is itself among the listed phases, one from the Materials Project, and the Materials Project or the COD lists a sample in its space group.", "No moments survive from a start with parallel spins.", "The band gap is indirect, from a point near k = (0, 0.5, 0) to Γ. The least direct gap lies at Γ. Here k is in the reciprocal axes of the conventional cell."]}, "run_times": {"relaxation_and_ground_state": ["The learned potential PET-MAD, first guess at the structure, which DFT may not use (58 atoms): 20 s on 4 vCPUs (AMD EPYC).", "r²SCAN single point, 2 runs (58 atoms): 14 s (24 k-points, spin-polarised) and 23 s (60 k-points) on 16 vCPUs (AMD EPYC).", "r²SCAN relaxation (58 atoms, 24 k-points, 9 steps): 32 s on 16 vCPUs (AMD EPYC).", "r²SCAN single point with band energies, 2 runs (58 atoms, 24 k-points): 22 s (bands at 20 k-points) and 37 s (bands at 51 k-points) on 16 vCPUs (AMD EPYC).", "Together these used 35 vCPU-minutes."]}}